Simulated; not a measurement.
{"formula": "Na3CrO4", "space_group": "P2_1", "property": "relaxed structure and formation energy", "method": {"name": "r²SCAN+U (U = 1 eV on Cr)", "program": "dft", "known_error": "On oxides and halides with a U in our tests, it missed measured formation enthalpies by 0.03 eV per atom and volumes by 1% on average. Its competing phases and elements may have used any of our builds. Put on one zero, their energies agreed within 0.13 meV per atom in nine of ten, but about one magnetic run in fifty ended in another state."}, "notes": ["A learned potential took the relaxation's first steps, and DFT finished it. No distortion of lower symmetry was looked for, except any that an order of spins or orbitals brings, so the crystal may be unstable against one.", "The hull is built from a list of measured and predicted phases of these elements, in the same method. Most of those were relaxed by a learned potential and then loosely by DFT, which in a few left the potential's cell as it was.", "The energies of the metals with a U, and of O₂, F₂ and Cl₂, each have a shift that is fitted to measured formation enthalpies.", "A label such as Na1 counts that element's sites, in the structure's order.", "The formation energy is relative to bcc Na, Cr's fitted energy and O₂'s fitted energy.", "r²SCAN+U can choose the wrong magnetic order, or give one to a crystal that really has none.", "With a U, an order of the d orbitals can distort a crystal far more than it really does."], "caution": "Some of these results are doubtful; see the notes after them.", "values": {"formation_energy_eV_per_atom": -1.959, "energy_above_hull_meV_per_atom": 0, "band_gap_eV": 0.63, "gap_is_direct": false, "least_direct_gap_eV": 0.68, "density_g_per_cm3": 2.63, "volume_Å3_per_atom": 14.59, "magnetic_order": "ferromagnetic", "kind_of_order_is_decided_in_this_method": false, "net_moment_μB_per_formula_unit": 1.0, "dimensions_of_bonding": 3, "is_polar": true, "nearest_neighbours_Å": {"Cr–O": 1.7, "Na–O": 2.22}, "neighbours": {"Na1": "4 O at 2.26 to 2.35 Å [NaO₄ tetrahedron, angles 104 to 127°]", "Na2 and Na3": "4 O at 2.22 to 2.30 Å [NaO₄ tetrahedron, angles 106 to 118°]", "Cr": "4 O (1 at 1.70 and 3 at 1.71 Å) [CrO₄ tetrahedron, angles 106 to 113°]", "O1, O2, O3 and O4": "1 Cr at 1.70 to 1.71 Å and 3 Na at 2.22 to 2.35 Å"}, "shortest_distances_of_other_pairs_Å": {"Na–Cr": 3.31, "Na–Na": 3.37}, "lowest_mixture_of_other_formulas": [{"formula": "Na4CrO4", "space_group": "P-1", "share_of_atoms": 0.562, "formation_energy_eV_per_atom": -1.9, "structure_is_from": "the Materials Project"}, {"formula": "Na2CrO4", "space_group": "Cmcm", "share_of_atoms": 0.438, "formation_energy_eV_per_atom": -2.0, "structure_is_from": "the Materials Project"}], "energy_above_that_mixture_meV_per_atom": -15}, "structure": {"cell": {"a": 6.038, "b": 5.484, "c": 7.052, "beta": 90.12}, "sites": [["Na", "2a", 0.1493, 0, 0.2502], ["Na", "2a", 0.3256, 0.4939, 0.4918], ["Na", "2a", 0.3288, 0.4976, 0.0053], ["Cr", "2a", 0.1772, 0.9843, 0.7498], ["O", "2a", 0.0915, 0.5806, 0.2474], ["O", "2a", 0.1901, 0.6754, 0.7474], ["O", "2a", 0.3035, 0.084, 0.9526], ["O", "2a", 0.3071, 0.0806, 0.5484]], "relaxed_in": "r²SCAN+U (U = 1 eV on Cr)", "before_relaxation": {"source": "a calculated one from the Alexandria database", "space_group": "Pmn2_1", "cell": {"a": 7.144, "b": 6.112, "c": 5.617}, "sites": [["Na", "2a", 0, 0.1456, 0], ["Na", "4b", 0.2438, 0.3271, 0.4956], ["Cr", "2a", 0, 0.822, 0.4876], ["O", "2a", 0, 0.0914, 0.5852], ["O", "2a", 0, 0.8071, 0.1807], ["O", "4b", 0.2035, 0.6951, 0.5853]]}}, "notes_on_the_results": {"notes": ["The lowest orders that were compared lie within 1 meV per magnetic atom of each other, so in this method the crystal would order only below about 10 K, if at all, unless other pairs of spins couple more strongly.", "The crystal's structure is within 0.1 Å of space group Pmn2_1.", "The crystal's relaxation began in space group Pmn2_1 with 16 atoms in the primitive cell, and didn't keep that symmetry.", "Through its 4 O, each Na shares corners with 8 Na (Na–O–Na 93 to 109°) and 4 Cr. Through its 4 O, Cr shares corners with 12 Na.", "Another structure of this formula, one from the Materials Project in space group Pnma, lies 3 meV per atom above the crystal, which counts as a tie, and has nearly the same volume.", "The magnetic order is undecided, since the lowest states are too close to rank with confidence.", "Occupations of the d shells' natural orbitals, out of 1 for each spin, with U = 1 eV on Cr: Cr, majority 0.96, 0.43, 0.42, 0.41, 0.38 and minority 0.38, 0.37, 0.36, 0.33, 0.26.", "The electrons with a U may settle in several states, and this is the lowest that a search found in this cell. The orbitals with a U have less symmetry than the starting structure, and the atoms were free to follow.", "The band gap is indirect, from the zone-boundary point k = (0.5, 0, −0.5) to the zone-boundary point k = (0.5, 0.5, −0.5). Both edges of the gap belong to the majority spin. The least direct gap within one spin lies at the zone-boundary point k = (0.5, 0, −0.5). Here k is in the reciprocal axes of the conventional cell.", "In our tests on oxides of tetravalent or pentavalent Cr, so narrow a gap in r²SCAN with a U was typically a quarter of HSE06's. So it may be several times too narrow, though the only one that we could set against measurement was too wide."]}, "run_times": {"relaxation_and_ground_state": ["The learned potential PET-OMat, first guess at the structure, which DFT may not use (16 atoms): 12 s on 4 vCPUs (AMD EPYC).", "r²SCAN+U single point, 8 runs (16 atoms): from 21 s (72 k-points, light settings) to 36 s (72 k-points, spin-polarised, light settings) on 4 vCPUs (Intel Xeon), summing to 3.7 min.", "r²SCAN+U single point, 15 runs (spin-polarised): from 8 s (16 atoms, 72 k-points, light settings) to 35 s (32 atoms, 36 k-points, light settings) on 16 vCPUs, summing to 4.2 min.", "r²SCAN+U search for the lowest filling of the orbitals, 3 runs (16 atoms, 12 k-points, spin-polarised, light settings): 28 s to 3.7 min each on 4 vCPUs (Intel Xeon), summing to 7.3 min.", "r²SCAN+U relaxation, 5 runs (spin-polarised): from 19 s (16 atoms, 72 k-points, 5 steps) to 82 s (32 atoms, 80 k-points, 2 steps) on 16 vCPUs, summing to 3.1 min.", "r²SCAN+U single point with band energies, 3 runs (16 atoms, 160 k-points, spin-polarised): from 19 s (bands at 45 k-points) to 55 s (bands at 181 k-points) on 16 vCPUs, summing to 1.8 min.", "Together these used 3.2 vCPU-hours."]}}